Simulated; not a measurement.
{"formula": "Hf8C4N", "space_group": "R-3m", "property": "optical response and colour of a metal", "method": {"name": "r²SCAN", "program": "dft", "known_error": "In our tests on 21 metals, its reflectance near 633 nm missed the measured one by 4 percentage points in the median, but by 19 to 28 in copper, TiN and AuAl₂, and in an earlier test by 38 in VN."}, "notes": ["The spectrum is that of independent particles, without local fields or spin–orbit coupling. The free electrons' damping isn't calculated, but taken as 0.1 eV. The transitions between bands are smeared by 0.1 eV, and their lifetimes, which would smooth peaks and dips, are left out.", "A reflectance is a flat surface's at normal incidence, and the colour is that of its mirror reflection in daylight. They and ε are means over polarisations. The film is free-standing and has that mean ε, and the sunlight is AM1.5G. The sphere is far smaller than the wavelength, and a value for a range is a mean over photon energy. The dip is the lowest clear local minimum from 390 to 750 nm, and its place is only rough.", "The lowest plasmon is taken as the first energy at which ε₁ rises through zero with an ε₂ under 2, or under 5 if that zero is sharp. The strongest peak of energy loss can lie far higher. Over 8 eV ε₁ often grazes zero, so the plasmon can be many eV wide, and another zero could have counted. Its energy hasn't been tested against measurement."], "structure": {"cell": {"a": 6.535, "c": 15.81}, "sites": [["Hf", "6c", 0, 0, 0.2549], ["Hf", "18h", 0.163, 0.837, 0.5866], ["C", "3a", 0, 0, 0], ["C", "9e", 0.5, 0, 0], ["N", "3b", 0, 0, 0.5]], "relaxed_in": "r²SCAN", "starting_structure": "a calculated one from the Alexandria database"}, "values": {"unscreened_plasma_energy_of_free_electrons_eV": 2.62, "least_unscreened_plasma_energy_over_polarisations_eV": 2.32, "polarisation_of_plasmon_and_onset": "across c", "lowest_plasmon_eV": 20.54, "interband_onset_eV": null, "reflectance_percent": {"450 nm": 38, "550 nm": 48, "633 nm": 46, "650 nm": 46}, "permittivity_at_633_nm": {"ε1": 3.6, "ε2": 15}, "dip_in_reflectance": {"wavelength_nm": 420, "reflectance_percent": 36}, "interband_ε2": {"0.5 eV": 62, "0.75 eV": 49, "1 eV": 29, "1.25 eV": 19, "1.5 eV": 16, "2 eV": 15, "3 eV": 9.6, "5 eV": 7.3}, "colour_CIELAB": {"L*": 74, "a*": -4, "b*": 9, "C*": 10}, "sunlight_absorbed_by_an_opaque_piece_percent": 49, "daylight_through_a_10_nm_film_percent": 30, "width_of_hyperbolic_range_eV": 0.0, "absorption_of_a_small_sphere_in_water_um2_per_um3": {"400 to 700 nm": 18, "700 to 1350 nm": 7.0}, "mean_interband_ε2_from_800_to_2500_nm": 33}, "ground_state": {"method": "r²SCAN", "program": "dft", "energy_above_hull_meV_per_atom": 10, "magnetic_order": "none"}, "notes_on_the_results": {"notes": ["The free electrons' plasma energy is 2.62 eV (2.8 across c and 2.3 along c). The plasmon is given for light polarised across c, where the crystal conducts best. That polarisation's ε₁ first rises through zero at 1.60 eV, but with an ε₂ of 15 that is too damped to count as a plasmon. The lowest zero that is sharp, or has little loss, is the plasmon at 20.54 eV.", "For light polarised across c, the ε₂ of the transitions between bands is already over 1 at 0.3 eV, the lowest energy that is looked at, so no onset is given. A clear window, in which it stays under 1 just above the plasmon, is looked for only where the plasmon lies under 5 eV.", "The absorption of a small sphere of it in water has no strong, clear peak between 0.5 and 5 eV, but rises to 47 μm² per μm³ by 5 eV. The sphere's plasmon needs ε₁ near −3.5 and a small ε₂.", "From 1.09 eV to 1.59 eV, ε₁ is negative for one polarisation and positive for another, and that is the widest of several such stretches. But to count as hyperbolic it has to be larger in size than ε₂ in both, and no such range is 0.05 eV wide. Within that stretch it comes nearest at 1.26 eV, where ε is −6.8 + 21i across c and 5.4 + 16i along c."]}, "run_times": {"this_property": ["r²SCAN single point with independent-particle optics (13 atoms, 7×7×7 k-mesh, 100 empty bands): 51 min on 4 vCPUs (AMD EPYC)."]}}